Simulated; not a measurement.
{"formula": "YFeW2O8", "space_group": "P-1", "property": "magnetic ordering temperature, exchange couplings and magnons", "method": {"name": "r²SCAN linear response, with a classical Monte Carlo", "program": "The DFT code and UppASD 6.0.2"}, "notes": ["The spins are turned slightly, with all the electrons free to relax, and the energy is mapped on E = −Σ J e·e over pairs of unit vectors, so a positive J favours parallel spins.", "The response leaves out the U with which the crystal was relaxed.", "The Curie–Weiss temperature is much rougher than an ordering temperature, and can have the wrong sign where couplings compete.", "A coupling's neighbours are the number of such pairs that an atom of its first site has, on average.", "An element's sites are numbered as they come in the structure.", "The values leave out spin–orbit coupling.", "The remaining notes are on the crystal's structure and ground state.", "The gap in r²SCAN+U may be too narrow, but a U on Mo or W can also open a gap in a crystal that is really a metal.", "The magnetic orders were compared without spin–orbit coupling, which is strong on W, and can change which is lowest.", "r²SCAN+U can choose the wrong magnetic order, or give one to a crystal that really has none."], "caution": "Some of these results are doubtful; see the notes after them.", "structure": {"cell": {"a": 5.047, "b": 5.713, "c": 10.049, "alpha": 90.96, "beta": 84.73, "gamma": 88.66}, "sites": [["Y", "2i", 0.229, 0.2067, 0.2613], ["Fe", "2i", 0.2507, 0.2018, 0.7348], ["W", "2i", 0.2456, 0.6812, 0.4898], ["W", "2i", 0.2497, 0.6807, 0.0063], ["O", "2i", 0.0237, 0.4429, 0.6217], ["O", "2i", 0.0447, 0.3905, 0.0951], ["O", "2i", 0.0811, 0.8706, 0.1331], ["O", "2i", 0.1275, 0.9134, 0.6157], ["O", "2i", 0.3998, 0.8778, 0.8884], ["O", "2i", 0.3913, 0.8725, 0.3526], ["O", "2i", 0.4548, 0.3865, 0.4036], ["O", "2i", 0.4667, 0.4089, 0.891]], "relaxed_in": "r²SCAN+U (U = 2.5 eV on Fe and 3 eV on W)", "starting_structure": "a calculated one from the Materials Project"}, "values": {"neel_temperature_K": 51, "mean_field_temperature_K": 268, "curie_weiss_temperature_K": -79, "model_keeps_the_order": true, "magnon_bandwidth_meV": null, "mean_spins_with_what_they_induce_μB": {"Fe": 3.79, "W1": 0.72}, "chief_couplings": [{"pair": "W1–W1", "distance_Å": 3.26, "neighbours": 1, "spins": "opposed", "J_meV": -2.4}, {"pair": "W1–W1", "distance_Å": 3.28, "neighbours": 1, "spins": "parallel", "J_meV": -7.2}, {"pair": "W1–W1", "distance_Å": 5.05, "neighbours": 2, "spins": "opposed", "J_meV": -2.3}, {"pair": "Fe–W1", "distance_Å": 3.33, "neighbours": 1, "spins": "opposed", "J_meV": -35.7}, {"pair": "Fe–W1", "distance_Å": 3.58, "neighbours": 1, "spins": "parallel", "J_meV": -1.6}, {"pair": "Fe–W1", "distance_Å": 3.71, "neighbours": 1, "spins": "opposed", "J_meV": -5.8}, {"pair": "Fe–W1", "distance_Å": 3.83, "neighbours": 1, "spins": "opposed", "J_meV": -24.3}, {"pair": "Fe–Fe", "distance_Å": 5.58, "neighbours": 1, "spins": "parallel", "J_meV": 3.2}, {"pair": "Fe–Fe", "distance_Å": 6.97, "neighbours": 1, "spins": "opposed", "J_meV": -0.49}]}, "ground_state": {"method": "r²SCAN+U", "program": "dft", "energy_above_hull_meV_per_atom": 32, "magnetic_order": "antiferromagnetic"}, "notes_on_the_results": {"notes": ["In this calculation it is an insulator, with a gap of 0.23 eV. That is judged on a k-mesh, between whose points so narrow a gap may close.", "All of one atom's couplings add up to: Fe +69.7, W1 +68.4 meV. In such a sum each counts as positive where it favours this order. The model fades them out between 7 and 14 Å, and each sum is of the faded ones, though the chief couplings are given whole. In the model, parallel spins lie 69 meV per spin above this order, with the structure held.", "Cooled in UppASD, the model ends in another collinear order, 0.15 meV per spin below this order. That gain is only 0.4% of the cooled state's energy. In that state the Fe–Fe pairs at 6.19 Å that are parallel in this order have a mean cosine of −1.00, and the Fe–Fe pairs at 6.97 Å that are opposed in this order have a mean cosine of +1.00. It differs only in how its layers are stacked, so it counts as the same. But the DFT code, with all the couplings that its k-mesh gives and none faded out, warned that the order is unstable. So it is doubtful that the order holds, though the model keeps it.", "In one direction its order has next to no stiffness, since its layers or chains are hardly coupled or since couplings cancel, and a lone layer or chain of such spins never quite orders. So the Monte Carlo's figure is only an estimate: the temperature at which the order spreads across the finite sample that was simulated, or across one of its layers. Whether and where the real crystal orders would depend on its anisotropy and on quantum fluctuations, which are left out.", "Since this order isn't stable in the model, it has no magnons.", "The response is on a k-mesh of 48 points, with a smearing of 0.05 eV.", "Moments on 4d and 5d elements, here W, often shrink when they're turned far, which this model leaves out.", "With the same couplings, quantum spins that all had one S would have mean-field and Curie–Weiss temperatures (S + 1)/S times as large as these classical ones. But the model's moments differ in size, and if the real spins do too, no such factor holds.", "For Cr, Mn, Fe and Ni, r²SCAN's couplings are usually too strong (judging by Alaei et al., arXiv:2504.15764). Classical spins order too low, which partly hides that in the temperature.", "The remaining notes are on the crystal's structure and ground state.", "A U works against bonds between atoms of Mo or W, and favours moments in their place. In this crystal, atoms of Mo or W have moments, and their polyhedra share edges or faces. Not all such neighbours really bond. But if these do, their moments, their couplings and the gap may be false, and a form with shorter bonds may be more stable. An oxide may also seem much more stable than it is: of 36 with such moments, the U lowered the energy above the hull in 28, and by over 100 meV per atom in 11."]}, "run_times": {"this_property": ["r²SCAN single point (48 atoms, 36 k-points, spin-polarised, light settings): 85 s on 16 vCPUs (AMD EPYC).", "r²SCAN single point with exchange couplings (48 atoms, 48 k-points, spin-polarised): 9.5 min on 16 vCPUs (Intel Xeon).", "UppASD, classical Heisenberg Monte Carlo temperature scan with the model's ground state (8 spins and 640 couplings per cell, supercells of some thousands of spins): 4.5 min on 2 vCPUs (AMD EPYC).", "Together these used 3.1 vCPU-hours."]}}